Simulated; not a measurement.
{"material": "amorphous Ge₄₈Te₅₂", "family": "selector and phase-change alloys", "design": {"base": "Te", "second": "Ge", "second_percent": 48, "third": null, "third_percent": 0, "fourth": null, "fourth_percent": 0}, "nominal_atomic_percent": {"Ge": 48.0, "Te": 52.0}, "method": "One cell of this glass, which learned potentials quenched from the melt and DFT then relaxed. One cell's values scatter about the glass's. The melts were cooled under a load, which was chosen to bring six trial glasses near their measured densities. So fast a quench leaves more disorder than a real glass has, and the composition may really crystallise or unmix. VASP then calculated the cells in r²SCAN+rVV10 at one k-point, without spin. A cell counts as relaxed if no force is over 0.15 eV/Å. A learned potential proposes how the ions follow a strain or a field, and directions in which it slides are pinned. That can leave one cell's modulus a fifth too high. The moduli are Voigt's averages, an upper bound. Neighbours are counted within 0.4 Å of the sum of their covalent radii but not across four-membered rings, and their means are over the atoms. The mean bond length averages each kind of bond's median. The formation energy is from the elements' crystals and molecules, whose runs had their own cutoff and k-meshes, with no correction. The electrons' responses are plain r²SCAN's. The spectrum is of independent electrons on a finer mesh, with the empty bands raised by HSE06's shift. Tauc's line is fitted where α is 100,000 to 400,000 per cm. The index is at 1550 nm, from that spectrum alone. The index leaves out the defects' absorption, below the Tauc gap or under 0.25 eV in r²SCAN. A nearly gapless cell's index can be a fifth from the others'.", "check_against_measurements": {"summary": "Against measurements on chalcogenide films and glasses, this method's mean error, and its root-mean-square error in a change, were: density 3% low and 4% (32 cases, and 1 with no value); Young's modulus 14% low and 20% (32 cases); index 7% high and 11% (18 cases); dielectric constant κ 4% high and 24% (8 cases, and 2 with no value); Tauc gap 22% low and 29% (27 cases). Over amorphous materials of all sorts, they were 1% high and 2% for 50 bond lengths, and 1% high and 13% for 53 coordination numbers. Between like materials the Tauc gap did no better than predicting no change. There were too few cases to judge dielectric constant κ. No formation energy or thermal conductivity was compared.", "properties": {"density": {"bar": "met", "least_change_taken_as_resolved": "10%"}, "Young's modulus": {"bar": "missed, with an error in a change of 20%, against a bar of 13% and 44% for predicting no change", "least_change_taken_as_resolved": "22%"}, "refractive index": {"bar": "missed, with an error in a change of 11%, against a bar of 3.5% and 22% for predicting no change", "least_change_taken_as_resolved": "13%"}, "mean bond length": {"bar": "missed, with an error in a change of 2.7% among films, against a bar of 2% and 22% for predicting no change", "least_change_taken_as_resolved": "4%"}, "mean coordination number": {"bar": "missed, with an error in a change of 13% (15% among films), against a bar of 10% and 69% for predicting no change", "least_change_taken_as_resolved": "17%"}}, "failed": {"Tauc gap, between like materials": "an error in a change of 29%, against a bar of 9% and 24% for predicting no change"}}, "atoms_in_the_cell": {"Ge": 48, "Te": 52}, "density_g_per_cm3": 5.482, "youngs_modulus_gpa": 28.935, "mean_coordination": 2.92, "mean_bond_length_angstrom": 2.676, "formation_energy_ev_per_atom": 0.053, "bulk_modulus_gpa": 21.217, "shear_modulus_gpa": 11.367, "failures": [], "structure_from_the_learned_potential": {"cubic_cell_side_angstrom": 14.449, "positions_angstrom": {"Ge": [[10.169, 13.065, 5.817], [3.291, 4.527, 14.302], [5.896, 6.519, 1.916], [2.739, 5.325, 8.621], [14.206, 8.696, 4.721], [6.777, 14.08, 9.614], [8.54, 1.963, 12.306], [10.623, 8.362, 13.689], [6.201, 2.449, 12.25], [10.911, 13.401, 1.987], [5.099, 0.5, 11.308], [1.891, 8.669, 13.149], [7.037, 2.413, 2.893], [12.144, 2.337, 5.122], [13.462, 12.203, 8.571], [9.219, 6.417, 6.856], [3.483, 11.985, 10.339], [5.256, 2.989, 14.401], [0.458, 3.372, 8.158], [11.636, 4.024, 9.656], [10.522, 7.29, 3.345], [2.299, 13.674, 13.865], [3.366, 8.346, 9.968], [9.307, 0.897, 2.516], [3.951, 10.633, 3.114], [11.591, 6.951, 6.514], [0.271, 13.131, 6.578], [8.408, 5.218, 10.508], [14.149, 9.811, 9.312], [12.362, 1.898, 14.244], [0.844, 4.299, 13.535], [3.507, 7.145, 4.829], [0.66, 5.822, 2.66], [14.055, 0.58, 5.017], [5.834, 12.103, 6.486], [0.229, 12.001, 2.581], [10.896, 9.86, 3.632], [3.683, 1.593, 5.777], [7.185, 8.496, 3.011], [7.112, 12.598, 2.759], [2.028, 1.593, 8.933], [8.107, 11.407, 12.315], [4.545, 5.334, 3.583], [11.222, 14.112, 12.351], [1.409, 12.559, 11.719], [11.696, 8.341, 9.893], [9.247, 7.575, 10.169], [11.772, 10.601, 14.073]], "Te": [[9.686, 1.151, 5.357], [12.955, 6.251, 8.576], [1.631, 6.618, 6.514], [4.373, 6.887, 14.26], [8.107, 8.48, 7.992], [2.668, 1.486, 11.455], [11.212, 2.697, 2.135], [9.085, 0.891, 10.003], [2.231, 11.311, 0.859], [5.895, 4.694, 11.048], [4.93, 13.149, 13.147], [1.658, 6.751, 11.02], [5.801, 3.626, 5.036], [14.223, 3.506, 11.299], [7.264, 4.424, 0.975], [5.459, 8.881, 5.141], [4.176, 2.934, 8.124], [6.464, 0.197, 7.106], [4.733, 13.052, 4.156], [1.178, 0.1, 3.034], [9.058, 4.123, 8.175], [4.241, 9.851, 11.891], [9.969, 4.13, 12.364], [1.252, 11.151, 5.032], [10.748, 11.471, 11.653], [2.669, 3.956, 2.398], [8.519, 5.851, 4.438], [4.927, 6.927, 8.516], [12.171, 12.562, 4.205], [11.956, 9.487, 6.313], [14.046, 13.986, 10.423], [8.194, 11.389, 5.095], [12.566, 2.023, 8.016], [0.422, 2.295, 0.647], [14.415, 10.356, 11.985], [6.045, 10.439, 1.369], [12.867, 13.61, 0.18], [8.193, 8.568, 12.378], [8.931, 0.016, 13.949], [7.13, 11.526, 9.737], [5.097, 1.052, 1.657], [12.559, 5.845, 4.381], [2.126, 8.094, 2.863], [14.399, 6.472, 0.171], [10.829, 12.531, 8.288], [2.324, 10.248, 8.489], [2.625, 13.839, 7.574], [10.193, 6.402, 0.933], [12.187, 7.003, 12.098], [13.142, 9.271, 2.249], [9.641, 11.227, 1.199], [1.14, 2.78, 5.573]]}}, "structure_relaxed_by_dft": {"cubic_cell_side_angstrom": 14.527, "positions_angstrom": {"Ge": [[10.204, 13.115, 5.872], [3.234, 4.704, 14.37], [6.007, 6.493, 1.878], [3.248, 5.684, 8.489], [14.432, 8.904, 4.844], [6.762, 14.043, 9.701], [8.459, 1.921, 12.439], [10.736, 8.448, 13.558], [6.103, 2.406, 12.302], [10.951, 13.437, 2.01], [5.048, 0.361, 11.376], [2.07, 9.312, 13.636], [6.872, 2.336, 3.046], [11.98, 2.325, 5.194], [13.508, 12.211, 8.532], [9.519, 6.175, 6.675], [3.437, 12.179, 10.176], [5.137, 3.038, 14.471], [0.473, 3.364, 8.289], [11.793, 4.146, 9.766], [10.731, 7.22, 3.273], [2.181, 13.89, 13.82], [3.497, 8.487, 10.241], [9.227, 0.779, 2.51], [4.341, 10.446, 3.244], [11.925, 6.816, 6.267], [0.194, 13.262, 6.573], [8.487, 5.183, 10.513], [14.291, 9.846, 9.298], [12.396, 1.937, 14.437], [0.725, 4.375, 13.66], [3.58, 7.284, 4.848], [0.751, 6.225, 2.567], [14.002, 0.684, 5.06], [5.794, 12.156, 6.547], [0.166, 12.012, 2.601], [10.945, 9.857, 3.711], [3.543, 1.907, 5.965], [7.521, 8.33, 2.896], [7.223, 12.66, 2.874], [1.326, 1.172, 9.284], [8.154, 11.372, 12.275], [4.544, 5.45, 3.576], [11.165, 14.249, 12.585], [1.443, 12.676, 11.679], [11.973, 8.287, 9.866], [9.511, 7.489, 10.037], [11.891, 10.668, 14.094]], "Te": [[9.554, 1.084, 5.53], [13.186, 6.246, 8.48], [1.719, 6.777, 6.6], [4.486, 7.023, 14.35], [8.561, 8.37, 7.716], [2.641, 1.501, 11.555], [11.16, 2.636, 2.228], [9.035, 0.812, 10.133], [2.27, 11.481, 0.846], [5.966, 4.703, 11.113], [4.874, 13.256, 13.416], [1.965, 6.397, 10.726], [5.713, 3.794, 5.145], [14.166, 3.472, 11.442], [7.239, 4.26, 1.039], [5.685, 8.836, 5.15], [3.96, 3.138, 8.364], [6.277, 0.179, 7.243], [4.741, 13.004, 4.144], [0.993, 0.092, 3.029], [9.145, 4.037, 8.167], [4.238, 10.266, 12.113], [9.981, 4.039, 12.392], [1.289, 11.309, 5.085], [10.843, 11.616, 11.748], [2.541, 4.169, 2.441], [8.756, 5.551, 4.27], [5.311, 7.309, 8.743], [12.212, 12.561, 4.245], [12.146, 9.418, 6.329], [14.004, 14.051, 10.455], [8.232, 11.431, 5.217], [12.557, 2.102, 8.108], [0.412, 2.344, 0.736], [0.047, 10.429, 11.979], [6.314, 10.469, 1.434], [12.897, 13.742, 0.189], [8.333, 8.59, 12.2], [8.862, 14.506, 14.13], [7.176, 11.471, 9.712], [4.739, 1.239, 1.78], [12.975, 5.606, 4.072], [2.25, 8.436, 2.907], [14.216, 6.571, 0.186], [10.849, 12.386, 8.308], [2.408, 10.26, 8.552], [2.515, 13.954, 7.659], [9.801, 6.771, 0.851], [12.262, 6.849, 12.103], [13.243, 9.237, 2.37], [9.792, 11.18, 1.218], [0.996, 2.914, 5.613]]}}, "run_times": ["melt and quench on a learned NEP in LAMMPS, and an anneal on PET-MAD-S 1.6, 6 runs (100 atoms): 941 to 1,327 s each on 4 vCPUs (AMD EPYC).", "r²SCAN+rVV10 relaxation in VASP, 6 runs (100 atoms): 677 to 1,501 s each on 16 vCPUs (AMD EPYC, Intel Xeon).", "r²SCAN response to a field in VASP (100 atoms): 2,201 s on 16 vCPUs (AMD EPYC).", "r²SCAN+rVV10 force constants in VASP (100 atoms): 415 s on 16 vCPUs (AMD EPYC).", "r²SCAN+rVV10 elastic constants in VASP, 6 runs (100 atoms): 776 to 1,360 s each on 16 vCPUs (AMD EPYC, Intel Xeon).", "HSE06 levels in VASP, 4 runs (100 atoms): 151 to 195 s each on 16 vCPUs (AMD EPYC, Intel Xeon).", "r²SCAN optical spectrum in VASP, 4 runs (100 atoms): 371 to 594 s each on 16 vCPUs (AMD EPYC, Intel Xeon).", "r²SCAN response to a field in VASP, with no result, 3 runs: 56 to 70 s each on 16 vCPUs (AMD EPYC, Intel Xeon)."]}